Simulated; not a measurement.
{"formula": "Au3Ge2Sb2", "space_group": "P-1", "property": "orbital make-up of the electronic states", "method": {"name": "r²SCAN, with Löwdin's projections of the states", "program": "our DFT code", "known_error": "In our tests on 61 crystals, our DFT code and VASP agreed within 0.05 eV on a centre and 1 point on a share nine times in ten, but another choice of orbitals often changes a share by 10 to 60% of itself, and typically moves a centre by 0.1 eV, or by 0.3 for an early metal's d and 0.7 for a metal's p."}, "notes": ["Our DFT code projects the states on free atoms' orbitals, made orthogonal by Löwdin's method, and our own script averages over energy, so counts and shares are approximate.", "A shell's centre is the mean energy of the middle 80% of its filled states, over all its element's atoms, and its marks are the means around their 10% and 90% points. Its count includes its share of the bonds, so a formally empty shell has one too.", "Energies are from the Fermi level, and states are counted down to −12 eV, or −17 for Ge 4s, Ge 4p, Sb 5s and Sb 5p. A shell may have gaps between its marks, so its centre is a mean and needn't be a level. Weight in a distant band can pull a mark far out, and the centre too.", "Densities of states are of both spins, and are converged to about 5%, except beside narrow peaks and in dips. Those at the Fermi level are averaged over about 0.1 eV, so beside a steep edge they take in its tail.", "The rest of the states lies in shells that aren't named, such as most elements' outer s, or in no orbital, as between the atoms. Most metals' empty p shells aren't projected on, so their neighbours' counts and shares take in part of that weight.", "These states are calculated without spin–orbit coupling, which would split Au 5d and Sb 5p.", "The remaining notes are on the crystal's structure and ground state.", "The crystal's structure is within 0.1 Å of space group C2/m."], "structure": {"cell": {"a": 4.062, "b": 6.514, "c": 6.38, "alpha": 79.2, "beta": 71.83, "gamma": 72.04}, "sites": [["Au", "1a", 0, 0, 0], ["Au", "2i", 0.1328, 0.4678, 0.2682], ["Ge", "2i", 0.4136, 0.284, 0.8864], ["Sb", "2i", 0.285, 0.8304, 0.5986]], "relaxed_in": "r²SCAN", "starting_structure": "a calculated one from the Alexandria database"}, "values": {"filled_shells": {"Au 5d": {"electrons_per_atom": 9.6, "centre_eV": -4.96, "lower_mark_eV": -6.2, "upper_mark_eV": -3.5}, "Ge 4s": {"electrons_per_atom": 1.8, "centre_eV": -8.14, "lower_mark_eV": -10.6, "upper_mark_eV": -2.0}, "Ge 4p": {"electrons_per_atom": 2.6, "centre_eV": -3.66, "lower_mark_eV": -7.3, "upper_mark_eV": -0.6}, "Sb 5s": {"electrons_per_atom": 1.8, "centre_eV": -9.21, "lower_mark_eV": -11.6, "upper_mark_eV": -3.2}, "Sb 5p": {"electrons_per_atom": 3.3, "centre_eV": -3.29, "lower_mark_eV": -7.4, "upper_mark_eV": -0.6}}, "states_at_the_fermi_level_per_eV_per_atom": 0.39, "mean_states_per_eV_per_atom_in_ranges_from_the_fermi_level": {"−1.5 to 0 eV": 0.44, "−0.3 to 0 eV": 0.42, "0 to 0.3 eV": 0.38, "0 to 1.5 eV": 0.43}, "shares_at_the_fermi_level_percent": {"Ge 4p": 35, "Sb 5p": 33, "Au 5d": 11, "Ge 4s": 5, "Sb 5s": 3, "the rest": 12}, "states_at_the_fermi_level_per_eV_per_atom_of_its_element": {"Au 5d": 0.1, "Ge 4s": 0.064, "Ge 4p": 0.48, "Sb 5s": 0.044, "Sb 5p": 0.45}}, "ground_state": {"method": "r²SCAN", "program": "our DFT code", "energy_above_hull_meV_per_atom": 123, "magnetic_order": "none"}, "notes_on_the_results": {"notes": ["Within 1.5 eV of the Fermi level the density of states, per eV and atom and averaged over about 0.1 eV, is highest (0.49) at −1.40 eV. Within 1.5 eV of the Fermi level it is lowest (0.37) at +0.20 eV."]}, "run_times": {"this_property": ["Our DFT code, r²SCAN single point with density of states (7 atoms, 360 k-points, 2,178-point k-mesh for the density of states): 66 s on 16 vCPUs (Intel Xeon)."]}}